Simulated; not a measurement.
{"material": "amorphous SiO₂/largely crystalline HfO₂ with an oxide layer of 75% Ag and 25% Sr", "family": "dipole layers between amorphous silica and largely crystalline hafnia", "design": {"dopant": "Ag", "codopant": "Sr", "share": 25}, "added_cations_1e14_per_cm2": {"Ag": 5.44, "Sr": 1.81}, "method": "Learned potentials made this structure. NEP89 quenched the two films, and PET-MAD relaxed them, and then, with every mass set to 25 u, melted the middle of the stack at 5000 K, held it at 3200 K for 4.5 ps, cooled it to 1400 K in 9 ps and then to 100 K, and relaxed it. r²SCAN at 500 eV (PAW, Γ point, dipole correction) then relaxed it for up to 12 steps, towards 0.12 eV/Å. Atoms tagged 0 stayed where the potentials put them, and those tagged 2 moved as one body. The undoped stacks' and crystalline oxides' values were calculated beforehand in the DFT code, with the same PAW files. A threshold shift is the vacuum step of a blank, which is the same stack with a layer of HfO₂, less this stack's.", "check_against_measurements": "This method missed its check: for six elements, differences between mean shifts were 0.32 V off, where 0.25 was allowed and predicting no change gives 0.44. That supports a large change's direction, and not its size. The other quantities are unchecked. No measured shift was compared for Ag. Measured with Sr alone, in other stacks: the most negative of five caps of unknown dose (Kirsch et al., Applied Physics Letters, 2008), whose shifts were 0.25 to 0.6 V in size (Sivasubramani et al., VLSI Symposium 2007).", "limits": "There is no silicon channel, gate metal or fixed charge, and the layer was put at the interface by hand. The potentials have no explicit long-range electrostatics. PET-MAD's energies favour large dipoles more than r²SCAN's do, so it probably exaggerates differences between layers. The slab's free faces can set its gap. The melt's height is fixed by an assumed volume for each oxide, which the added thickness mostly repeats.", "note": "This is one small glass. Its step scatters from glass to glass by 0.6 to 1.2 V, depending on the layer, so only the mean of many is a prediction. A state's shares are as the DFT code divides it among the atoms, and another division would give other shares.", "zero_of_the_shifts": "The blank only adds HfO₂ to HfO₂, which should shift nothing, yet its vacuum step lies 0.26 ± 0.05 V from that of the stack with no layer, for an unknown cause. So the zero of these shifts is unsure by about that much, and those from the blank were mostly more negative than the measured ones.", "threshold_shift_of_all_cells_V": {"mean": -1.051, "standard_error": 0.075, "cells": 123, "mean_from_the_stack_with_no_layer": -0.787}, "r2SCAN": {"vacuum_step_hafnia_less_silica_eV": -0.177, "slab_gap_eV": 2.264, "highest_filled_state_shares": {"O": 0.69, "Si": 0.0, "Hf": 0.03, "Ag": 0.27, "Sr": 0.01}, "lowest_empty_state_shares": {"O": 0.4, "Si": 0.05, "Hf": 0.01, "Ag": 0.52, "Sr": 0.03}, "threshold_shift_V": -1.826, "largest_force_left_eV_per_angstrom": 0.106, "dopants": {"Ag": {"effective_coordination_number": 2.87, "oxygen_bond_angstrom": 2.268, "share_of_its_oxygens_on_Si": 0.73, "share_of_its_oxygens_on_Hf": 0.33}, "Sr": {"effective_coordination_number": 5.01, "oxygen_bond_angstrom": 2.47, "share_of_its_oxygens_on_Si": 0.3, "share_of_its_oxygens_on_Hf": 1.0}}, "Si_O_Si_bridges": 43, "oxygens_on_one_Si": 11, "O_O_bonds": 0}, "structure_from_the_learned_potentials": {"cell_angstrom": [10.5, 10.5, 29.0], "elements": "O O Si O Si Si Si O O O O Si O O O O O O O Si O Si O Si O Si Si O O Si O Si O O O O O Si O O Si O Si Si O O Si O O O O Si Si O O O Si O Si O O O O O O O O Si O Si Si O Hf O O Hf O Hf O O Hf O Hf O O O O O Hf Hf O O Hf O O O O Hf O O Hf O O O O O O O Hf Hf O O O O Hf O Hf O Hf Hf O O Hf Hf Hf O O Hf O O Hf O Hf O O O O Hf O Hf O O O O O Ag Ag Ag O O Ag O Sr Sr Ag O Ag", "tags": "0111000110110110100101010110110110111100010001011111101100011000100111012211111112222121122112112121121111221221212222211222112122222111221121211111111111111", "positions_angstrom": [[1.367, 3.552, 9.146], [0.671, 4.888, 11.269], [6.892, 4.83, 9.667], [4.66, 4.03, 12.417], [2.68, 0.043, 7.351], [1.785, 3.06, 7.649], [7.221, 2.867, 6.034], [4.658, 9.413, 13.071], [8.873, 8.983, 10.976], [1.906, 1.447, 7.582], [6.526, 9.738, 11.644], [3.769, 8.228, 12.457], [5.672, 4.278, 8.738], [6.549, 2.894, 15.33], [4.418, 6.713, 12.466], [3.459, 10.0, 8.697], [0.948, 7.839, 15.731], [0.466, 3.497, 6.724], [2.461, 7.602, 8.676], [1.702, 7.084, 14.46], [6.526, 1.433, 5.633], [10.025, 7.79, 16.645], [8.234, 2.994, 7.387], [7.738, 10.086, 10.617], [9.153, 5.465, 6.657], [4.564, 5.382, 11.515], [7.415, 1.934, 14.313], [6.089, 9.77, 6.867], [8.352, 1.081, 10.831], [5.492, 0.346, 12.561], [8.081, 5.749, 8.975], [0.003, 8.976, 10.978], [2.427, 2.936, 11.585], [5.876, 3.805, 6.247], [1.443, 1.524, 19.812], [0.433, 7.451, 11.311], [5.987, 5.688, 10.758], [1.926, 4.156, 10.586], [10.291, 7.312, 7.97], [7.688, 7.738, 7.445], [4.943, 3.433, 7.558], [3.039, 3.204, 14.271], [8.811, 6.591, 7.777], [9.366, 3.856, 6.504], [3.839, 0.305, 6.203], [3.58, 8.534, 10.849], [5.399, 0.698, 6.599], [3.251, 5.157, 10.537], [0.699, 6.172, 13.595], [7.784, 2.734, 12.918], [8.784, 7.887, 15.678], [10.483, 6.112, 12.107], [7.388, 2.295, 11.393], [5.242, 8.067, 8.657], [7.553, 3.58, 10.436], [8.918, 5.954, 12.334], [3.756, 8.474, 9.228], [8.5, 3.417, 5.115], [6.584, 8.789, 8.034], [4.031, 1.274, 12.789], [7.956, 4.887, 16.388], [1.533, 9.385, 7.054], [3.312, 3.668, 7.347], [7.314, 9.8, 9.083], [6.45, 0.698, 13.867], [0.505, 9.265, 9.447], [5.182, 1.82, 7.79], [6.56, 4.067, 16.429], [8.784, 1.447, 15.02], [3.586, 2.832, 12.793], [1.046, 8.33, 8.233], [0.572, 10.067, 11.985], [8.429, 9.543, 22.351], [4.931, 0.478, 23.878], [9.999, 8.983, 17.843], [3.094, 4.35, 15.863], [4.932, 9.227, 20.172], [4.848, 5.257, 18.638], [8.612, 9.322, 20.23], [4.815, 6.716, 20.04], [10.212, 2.505, 19.748], [10.176, 5.411, 22.069], [1.424, 4.292, 22.355], [3.179, 0.155, 22.066], [3.177, 5.402, 22.06], [9.892, 1.29, 18.074], [10.179, 0.16, 22.058], [8.182, 4.084, 20.15], [1.402, 5.127, 18.447], [6.678, 6.878, 23.451], [1.426, 0.477, 23.879], [2.918, 6.192, 15.074], [4.989, 10.466, 18.306], [1.424, 2.919, 23.829], [1.327, 6.708, 19.756], [6.531, 3.766, 18.067], [4.923, 2.92, 23.833], [8.385, 5.275, 18.498], [3.176, 2.876, 21.873], [3.491, 1.292, 18.022], [6.645, 2.517, 19.8], [8.425, 5.73, 23.885], [5.131, 4.899, 16.331], [1.536, 4.032, 20.146], [10.087, 4.067, 18.449], [1.257, 4.435, 16.444], [10.177, 8.133, 21.872], [6.677, 8.132, 21.868], [6.613, 7.814, 19.79], [10.178, 6.881, 23.457], [4.928, 5.729, 23.874], [10.118, 6.513, 17.715], [10.179, 2.884, 21.871], [8.523, 6.786, 19.844], [3.178, 6.875, 23.448], [3.178, 8.128, 21.864], [10.179, 1.627, 23.453], [6.679, 0.159, 22.061], [6.678, 1.625, 23.456], [3.219, 2.47, 19.672], [1.392, 9.196, 20.158], [8.429, 0.477, 23.879], [1.428, 9.542, 22.35], [3.178, 1.625, 23.457], [10.233, 7.966, 19.767], [4.931, 3.988, 20.182], [8.427, 8.172, 23.824], [3.128, 7.91, 19.715], [4.927, 8.17, 23.822], [8.43, 2.919, 23.827], [4.927, 4.287, 22.354], [6.678, 5.406, 22.063], [8.428, 4.294, 22.356], [8.419, 1.474, 20.139], [3.223, 3.9, 18.062], [3.393, 9.018, 18.1], [1.43, 8.171, 23.823], [4.929, 9.541, 22.35], [4.959, 1.445, 20.064], [8.381, 0.072, 18.626], [1.43, 5.73, 23.88], [3.2, 6.366, 18.052], [6.673, 2.88, 21.876], [6.847, 9.112, 18.353], [6.555, 6.348, 18.281], [10.111, 2.976, 15.978], [8.537, 5.681, 14.445], [2.359, 0.533, 11.072], [2.473, 8.143, 13.465], [5.932, 1.595, 11.424], [7.2, 9.341, 15.714], [5.267, 9.973, 16.409], [4.454, 7.826, 16.246], [1.485, 0.058, 17.875], [9.977, 0.473, 13.54], [6.76, 1.165, 18.224], [7.264, 7.485, 12.293]]}, "structure_after_r2SCAN": {"cell_angstrom": [10.5, 10.5, 29.0], "elements": "O O Si O Si Si Si O O O O Si O O O O O O O Si O Si O Si O Si Si O O Si O Si O O O O O Si O O Si O Si Si O O Si O O O O Si Si O O O Si O Si O O O O O O O O Si O Si Si O Hf O O Hf O Hf O O Hf O Hf O O O O O Hf Hf O O Hf O O O O Hf O O Hf O O O O O O O Hf Hf O O O O Hf O Hf O Hf Hf O O Hf Hf Hf O O Hf O O Hf O Hf O O O O Hf O Hf O O O O O Ag Ag Ag O O Ag O Sr Sr Ag O Ag", "tags": "0111000110110110100101010110110110111100010001011111101100011000100111012211111112222121122112112121121111221221212222211222112122222111221121211111111111111", "positions_angstrom": [[1.367, 3.552, 9.146], [0.696, 4.804, 11.266], [6.924, 4.796, 9.662], [4.698, 3.942, 12.366], [2.68, 0.043, 7.351], [1.785, 3.06, 7.649], [7.221, 2.867, 6.034], [4.729, 9.331, 13.027], [8.907, 8.896, 10.956], [1.906, 1.447, 7.582], [6.564, 9.645, 11.581], [3.831, 8.168, 12.409], [5.672, 4.278, 8.738], [6.529, 2.785, 15.109], [4.475, 6.658, 12.427], [3.459, 10.0, 8.697], [1.087, 7.757, 15.596], [0.466, 3.497, 6.724], [2.461, 7.602, 8.676], [1.772, 6.984, 14.318], [6.526, 1.433, 5.633], [10.11, 7.67, 16.374], [8.234, 2.994, 7.387], [7.796, 10.018, 10.599], [9.153, 5.465, 6.657], [4.615, 5.319, 11.498], [7.468, 1.838, 14.172], [6.089, 9.77, 6.867], [8.446, 0.999, 10.787], [5.551, 0.254, 12.453], [8.081, 5.749, 8.975], [0.033, 8.903, 10.97], [2.481, 2.852, 11.481], [5.876, 3.805, 6.247], [1.564, 1.34, 19.455], [0.494, 7.373, 11.202], [6.043, 5.618, 10.772], [1.962, 4.121, 10.572], [10.291, 7.312, 7.97], [7.688, 7.738, 7.445], [4.943, 3.433, 7.558], [3.055, 2.979, 14.14], [8.811, 6.591, 7.777], [9.366, 3.856, 6.504], [3.839, 0.305, 6.203], [3.606, 8.511, 10.828], [5.399, 0.698, 6.599], [3.281, 5.125, 10.532], [0.679, 6.137, 13.508], [7.864, 2.668, 12.806], [8.958, 7.773, 15.3], [10.495, 6.064, 12.019], [7.462, 2.221, 11.291], [5.242, 8.067, 8.657], [7.613, 3.505, 10.329], [8.914, 5.953, 12.152], [3.756, 8.474, 9.228], [8.5, 3.417, 5.115], [6.584, 8.789, 8.034], [4.088, 1.157, 12.6], [8.019, 4.756, 16.097], [1.533, 9.385, 7.054], [3.312, 3.668, 7.347], [7.314, 9.8, 9.083], [6.524, 0.607, 13.725], [0.505, 9.265, 9.447], [5.182, 1.82, 7.79], [6.605, 3.977, 16.169], [8.802, 1.35, 14.926], [3.64, 2.71, 12.67], [1.046, 8.33, 8.233], [0.621, 9.962, 11.997], [8.535, 9.35, 22.01], [5.037, 0.285, 23.538], [10.051, 8.854, 17.548], [3.17, 4.219, 15.647], [5.061, 9.065, 19.819], [4.948, 5.118, 18.37], [8.682, 9.137, 19.894], [4.925, 6.564, 19.744], [10.33, 2.325, 19.413], [10.282, 5.217, 21.729], [1.53, 4.098, 22.014], [3.285, -0.038, 21.726], [3.283, 5.209, 21.72], [10.017, 1.13, 17.739], [10.285, -0.033, 21.718], [8.287, 3.891, 19.822], [1.49, 4.973, 18.174], [6.785, 6.685, 23.111], [1.533, 0.284, 23.539], [2.992, 6.048, 14.82], [5.106, 10.311, 17.951], [1.53, 2.726, 23.488], [1.408, 6.538, 19.449], [6.596, 3.632, 17.778], [5.03, 2.727, 23.492], [8.486, 5.116, 18.211], [3.282, 2.683, 21.532], [3.614, 1.14, 17.658], [6.754, 2.334, 19.472], [8.532, 5.537, 23.545], [5.207, 4.843, 16.061], [1.629, 3.833, 19.827], [10.187, 3.911, 18.137], [1.327, 4.369, 16.153], [10.283, 7.94, 21.532], [6.784, 7.938, 21.528], [6.738, 7.68, 19.454], [10.284, 6.687, 23.117], [5.034, 5.536, 23.534], [10.162, 6.377, 17.409], [10.285, 2.691, 21.531], [8.633, 6.603, 19.553], [3.285, 6.682, 23.107], [3.284, 7.935, 21.523], [10.285, 1.434, 23.112], [6.786, -0.034, 21.721], [6.785, 1.432, 23.116], [3.334, 2.286, 19.338], [1.5, 9.022, 19.803], [8.535, 0.284, 23.538], [1.534, 9.349, 22.01], [3.284, 1.432, 23.116], [10.326, 7.805, 19.453], [5.02, 3.798, 19.862], [8.533, 7.979, 23.484], [3.23, 7.751, 19.381], [5.033, 7.977, 23.482], [8.536, 2.726, 23.486], [5.033, 4.094, 22.013], [6.785, 5.213, 21.722], [8.534, 4.101, 22.016], [8.535, 1.291, 19.811], [3.305, 3.749, 17.756], [3.531, 8.858, 17.763], [1.536, 7.977, 23.483], [5.035, 9.348, 22.01], [5.072, 1.256, 19.713], [8.496, -0.077, 18.292], [1.536, 5.536, 23.54], [3.291, 6.212, 17.772], [6.779, 2.687, 21.535], [6.983, 8.954, 17.988], [6.662, 6.199, 17.987], [10.217, 2.872, 15.732], [8.509, 5.441, 14.166], [2.319, 0.484, 10.982], [2.506, 8.084, 13.352], [6.015, 1.509, 11.301], [7.271, 9.039, 15.38], [5.41, 9.783, 16.054], [4.582, 7.624, 15.954], [1.612, -0.119, 17.507], [10.024, 0.344, 13.534], [6.884, 1.02, 17.871], [7.402, 7.644, 12.694]]}, "run_times": ["melt and quench of 2 cells with the learned potential PET-MAD, 64 runs (157 atoms): 2,708 to 5,599 s each on 4 vCPUs (AMD EPYC, Intel Xeon).", "r²SCAN relaxation, 125 runs (157 atoms): 108 to 845 s each on 16 vCPUs (AMD EPYC, Intel Xeon).", "HSE06 single point, 4 runs (157 atoms): 424 to 968 s each on 16 vCPUs (AMD EPYC, Intel Xeon)."]}